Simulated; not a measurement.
{"material": "amorphous Ta₇₀Hf₂₂Nb₈ oxide", "nominal_atomic_percent": {"Hf": 6.49, "Nb": 2.36, "O": 70.5, "Ta": 20.65}, "how_its_cells_were_made": "The learned potential PET-MAD-S 1.6 cooled 6 melts of about 100 atoms (starting temperature 4300 to 4500 K) at 94 to 99 K/ps, with its pressure corrected to DFT's, to 45% of their starting temperature, and then to 300 K in a few ps. VASP, in r²SCAN+rVV10 without spin, then relaxed each glass's atoms and volume at 0 K. Springs kept the hot anions from pairing. So fast a quench leaves more disorder than a real glass has, and the composition may really crystallise or unmix.", "cell": "Number 6 of 6. One cell's values scatter about the glass's.", "atoms_in_the_cell": {"Hf": 7, "Nb": 2, "O": 69, "Ta": 20}, "structure": {"method": "A learned potential's quench, last relaxed in r²SCAN+rVV10 by our DFT code.", "cubic_cell_side_angstrom": 11.206, "positions_angstrom": {"Hf": [[8.61, 7.19, 0.03], [10.8, 4.61, 5.71], [8.99, 10.38, 10.84], [2.83, 4.84, 2.04], [7.68, 8.68, 2.91], [4.19, 7.16, 7.22], [6.88, 2.47, 7.9]], "Nb": [[10.64, 2.9, 3.18], [0.92, 10.17, 3.79]], "O": [[8.82, 4.29, 5.64], [8.56, 10.06, 6.21], [1.62, 4.61, 5.53], [7.84, 1.6, 6.08], [7.94, 3.82, 0.99], [9.52, 10.77, 8.79], [10.68, 8.64, 7.57], [2.63, 3.22, 0.42], [0.43, 8.5, 2.95], [3.43, 1.44, 2.51], [9.43, 6.02, 9.71], [0.74, 1.07, 8.78], [4.8, 4.58, 9.86], [1.24, 9.05, 5.49], [3.11, 9.35, 3.75], [5.91, 0.74, 7.91], [10.81, 9.82, 0.32], [10.64, 3.28, 7.58], [6.85, 6.4, 10.27], [8.5, 7.24, 7.32], [1.44, 10.99, 2.1], [3.22, 2.13, 9.21], [5.94, 6.17, 7.62], [6.13, 2.31, 3.68], [9.1, 7.57, 3.6], [4.13, 10.56, 9.69], [1.96, 0.23, 4.75], [10.45, 10.97, 3.93], [8.78, 1.06, 0.33], [6.6, 2.61, 9.94], [10.13, 6.71, 1.16], [2.88, 11.05, 7.23], [9.99, 3.42, 10.27], [11.1, 1.78, 1.67], [4.17, 5.96, 5.64], [0.02, 2.7, 4.85], [6.18, 3.53, 6.3], [3.63, 6.54, 2.91], [8.78, 8.59, 9.78], [6.96, 4.78, 3.78], [8.0, 4.29, 8.28], [10.96, 5.82, 7.39], [8.63, 1.87, 8.77], [4.36, 8.92, 6.39], [3.74, 2.41, 5.82], [5.08, 4.91, 1.35], [2.64, 8.79, 1.09], [5.0, 7.77, 0.77], [4.76, 0.19, 4.84], [1.65, 9.86, 9.63], [10.27, 4.73, 3.39], [1.46, 3.33, 2.67], [3.01, 5.72, 0.04], [6.97, 10.74, 10.41], [6.79, 9.11, 8.12], [3.77, 3.89, 3.78], [7.39, 6.68, 1.68], [3.22, 4.47, 7.8], [11.16, 6.59, 5.0], [5.72, 8.52, 3.23], [8.86, 2.1, 3.81], [2.07, 0.62, 11.1], [1.18, 4.64, 9.6], [8.28, 9.05, 1.04], [7.83, 10.51, 3.72], [4.26, 7.41, 9.27], [10.37, 0.67, 6.3], [1.21, 5.91, 2.39], [2.18, 7.2, 7.37]], "Ta": [[3.43, 10.32, 5.47], [3.06, 3.94, 9.71], [0.6, 7.59, 6.53], [8.85, 0.29, 4.93], [1.45, 9.99, 0.3], [10.83, 6.79, 2.92], [2.54, 0.28, 9.0], [8.81, 9.07, 7.81], [10.32, 1.3, 7.97], [1.83, 1.79, 1.5], [4.36, 2.01, 4.06], [4.71, 6.4, 10.72], [3.35, 4.3, 5.88], [7.53, 6.06, 8.45], [10.66, 4.69, 8.99], [8.3, 2.61, 10.7], [5.87, 10.48, 9.01], [7.45, 3.26, 4.93], [4.04, 8.22, 2.43], [6.8, 4.96, 1.97]]}}, "density": {"method": "The volume that VASP's r²SCAN+rVV10 gave after the learned potential's quench.", "known_error": "It was 4% from the measured density (root mean square) in 45 oxide glasses and dense films.", "g_per_cm3": 7.27}, "thermal_conductivity": {"method": "Calculated by the harmonic theory of Allen and Feldman, in r²SCAN+rVV10 without spin, by our plane-wave PAW DFT code. That relaxed the cell's atoms again at its volume, to 0.003 eV/Å, and found its force constants by perturbation theory, at 500 eV and Γ. They were interpolated to 4×4×4 wavevectors, with the long-ranged forces of the Born charges. A mode's diffusivity sums its couplings to the others by the heat flux, and we gave that sum's delta function a Gaussian's standard deviation of 1.1 meV, which is four spacings of the lower half of the modes. The modes have Bose–Einstein statistics, and the structure is frozen at every temperature. Anharmonicity, the long free paths of sound waves, any electrons' heat and a film's interfaces are left out.", "known_error": "It usually reads low, and it failed its check on films. For about 55 bulk oxide glasses at room temperature, it gave a median 0.8 of the measured value, and 0.65 to 1.1 for eight in ten. About a quarter of those were measured as diffusivities, which we multiplied by our own heat capacities. For 19 oxide and nitride films the median was 0.8 too, but that range was 0.5 to 1.6, and it predicted the changes between one laboratory's films no better than assuming none. In–Zn and In–Ga–Zn oxides read 0.45 to 0.75, and no oxide of Hf or Zr could be checked. Other temperatures are nearly unchecked, and the cold values can be much lower still, as Si₃N₄'s was at 100 K.", "cautions": ["Some of these results are doubtful; see the notes after them."], "at_300_k_w_per_m_k": 0.638, "along_x_y_and_z_at_300_k_w_per_m_k": [0.631, 0.648, 0.636], "by_temperature_w_per_m_k": {"100 K": 0.341, "150 K": 0.453, "200 K": 0.533, "250 K": 0.593, "300 K": 0.638, "400 K": 0.699, "500 K": 0.736, "600 K": 0.759}, "notes_on_the_results": {"cautions": ["In this cell, some interpolated modes away from Γ are imaginary, and are left out."]}}, "dielectric_response": {"method": "Perturbation theory in r²SCAN+rVV10 by our DFT code, on a shifted 2×2×2 mesh, with the ions' part from the harmonic modes at Γ. One soft mode can dominate that part in a cell.", "known_error": "These weren't themselves checked against measurements. In 356 oxide cells both constants were a median 2% above those of a method in VASP, whose static constant erred by about 25% against measured oxides. That one was 1.6 to 1.8 times too high for five of nine films with much La or Zr, and only 0.4 to 0.6 of the four highest measured constants, those of Nb₂O₅, SrTa₂O₆, LaLuO₃ and a bismuth borate.", "electronic_dielectric_constant": 4.07, "static_dielectric_constant": 16.5, "mean_born_charges_e": {"Hf": 5.34, "Nb": 5.65, "O": -2.43, "Ta": 5.94}}, "run_times": ["r²SCAN+rVV10 relaxation, perturbation theory with a field and Allen–Feldman sums in our DFT code (98 atoms): 662 s on 16 vCPUs (AMD EPYC)."]}